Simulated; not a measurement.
{"formula": "Y4Mg", "space_group": "I4/mmm", "property": "magnetic moments under pressure", "method": {"name": "r²SCAN, from cells of slightly less and more volume with the shape and atoms relaxed, at 0 K", "program": "dft", "known_error": "In our tests of r²SCAN on three strongly magnetic metals, the net moment's fall with pressure was within 12% of the measured one in two of them, but three times too small in YFe₂, and in 29 crystals whose d ln m/d ln V was 1 or more, another meta-GGA found no magnetic order in half, and typically differed by a factor of two in the rest."}, "notes": ["The remaining notes are on the crystal's structure and ground state.", "r²SCAN can give a metal moments that are too large, or that the real one lacks, and can choose the wrong order."], "caution": "The crystal's structure or ground state is in some doubt; see the notes after the results.", "structure": {"cell": {"a": 3.747, "c": 22.206}, "sites": [["Y", "4e", 0, 0, 0.1972], ["Y", "4e", 0, 0, 0.4095], ["Mg", "2a", 0, 0, 0]], "relaxed_in": "r²SCAN", "starting_structure": "a calculated one from the Alexandria database"}, "values": {"log_moment_slope_with_log_volume": 0.46, "hydrostatic_bulk_modulus_GPa": 40.6}, "ground_state": {"method": "r²SCAN", "program": "dft", "energy_above_hull_meV_per_atom": 27, "magnetic_order": "ferromagnetic", "kind_of_order_is_decided_in_this_method": false}, "notes_on_the_results": {"notes": ["With 2% less and more volume (steps of 0.02 in ln V), and the shape and atoms relaxed, in the same magnetic order, the pressure changes by +0.84 and −0.79 GPa, which is a bulk modulus of 40.6 GPa. Each 1% of volume changes a by 0.36% and c by 0.28%.", "The integral of the spin density's size, which is 0.58 μB per atom, changes by −0.93% when squeezed and by +0.90% when stretched, so d ln m/d ln V is 0.46. The net moment changes by −0.021 and +0.022 μB per formula unit.", "The remaining notes are on the crystal's structure and ground state.", "The magnetic order is undecided, since the lowest states are too close to rank with confidence."]}, "run_times": {"this_property": ["r²SCAN relaxation in a fixed cell, 7 runs (5 atoms, 675 k-points, spin-polarised): from 9 s (1 step) to 19 s (3 steps) on 16 vCPUs, summing to 99 s."]}}